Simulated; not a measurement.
{"material": "amorphous SiO₂/largely crystalline HfO₂ with an oxide layer of 50% Bi and 50% Sc, at 3.6×10¹⁴ cations/cm²", "family": "thinner and thicker dipole layers between amorphous silica and largely crystalline hafnia", "design": {"dopant": "Sc", "codopant": "Bi", "share": 50, "cations": 4}, "added_cations_1e14_per_cm2": {"Bi": 1.81, "Sc": 1.81}, "method": "Learned potentials made this structure. NEP89 quenched the two films, and PET-MAD relaxed them, and then, with every mass set to 25 u, melted the middle of the stack at 5000 K, held it at 3200 K for 4.5 ps, cooled it to 1400 K in 9 ps and then to 100 K, and relaxed it. r²SCAN at 500 eV (PAW, Γ point, dipole correction) then relaxed it for up to 12 steps, towards 0.12 eV/Å. Atoms tagged 0 stayed where the potentials put them, and those tagged 2 moved as one body. The undoped stacks' and crystalline oxides' values were calculated beforehand in the DFT code, with the same PAW files. A threshold shift is the vacuum step of a blank, which is the same stack with a layer of HfO₂, less this stack's. The blank's layer has as many cations as this one. What HSE06 adds to the blank is taken from a blank with eight. No cell was tested for whether bonds still join the silica to the hafnia.", "check_against_measurements": "At this dose the method failed its check. With La, Al and Y, mean shifts from the blank were 0.165 V off, where predicting no shift gives 0.166, though the three came out in the measured order. From the stack with no layer, which wasn't the check's zero, they were 0.05 V off. The measured values were interpolated or scaled from other doses, and the other elements and quantities are unchecked at this one. No measured shift was compared for Bi. Measured with Sc alone, in other stacks: −0.05 V for a whole film of its oxide, with fixed charge taken out (Adachi et al., ECS Transactions 11(4), 157, 2007).", "limits": "There is no silicon channel, gate metal or fixed charge, and the layer was put at the interface by hand. The potentials have no explicit long-range electrostatics. PET-MAD's energies favour large dipoles more than r²SCAN's do, so it probably exaggerates differences between layers. The slab's free faces can set its gap. The melt's height is fixed by an assumed volume for each oxide, which the added thickness mostly repeats.", "note": "This is one small glass. Its step scatters from glass to glass by 0.6 to 1.2 V, depending on the layer, so only the mean of many is a prediction. A state's shares are as the DFT code divides it among the atoms, and another division would give other shares.", "zero_of_the_shifts": "The blank only adds HfO₂ to HfO₂, which should shift nothing, yet its vacuum step lies 0.21 ± 0.05 V from that of the stack with no layer, for an unknown cause. So the zero of these shifts is unsure by about that much, and those from the blank were mostly more negative than the measured ones.", "threshold_shift_of_all_cells_V": {"mean": -0.332, "standard_error": 0.062, "cells": 126, "mean_from_the_stack_with_no_layer": -0.119}, "r2SCAN": {"vacuum_step_hafnia_less_silica_eV": -1.103, "slab_gap_eV": 3.393, "highest_filled_state_shares": {"Si": 0.0, "O": 0.95, "Hf": 0.03, "Sc": 0.0, "Bi": 0.02}, "lowest_empty_state_shares": {"Si": 0.0, "O": 0.43, "Hf": 0.1, "Sc": 0.01, "Bi": 0.47}, "threshold_shift_V": -0.855, "largest_force_left_eV_per_angstrom": 0.119, "dopants": {"Bi": {"effective_coordination_number": 3.84, "oxygen_bond_angstrom": 2.224, "share_of_its_oxygens_on_Si": 0.0, "share_of_its_oxygens_on_Hf": 1.0}, "Sc": {"effective_coordination_number": 4.38, "oxygen_bond_angstrom": 2.048, "share_of_its_oxygens_on_Si": 0.2, "share_of_its_oxygens_on_Hf": 0.9}}, "Si_O_Si_bridges": 46, "oxygens_on_one_Si": 4, "O_O_bonds": 0}, "structure_from_the_learned_potentials": {"cell_angstrom": [10.5, 10.5, 28.0], "elements": "Si Si Si O Si O Si O O O O Si Si Si Si O O Si O Si Si O O Si O Si O O Si O O Si O Si O Si Si O Si Si Si O O O O O O O O Si O O O O Si O O O O O O O O O O O O O O O O O O Hf Hf O O O O O O O O O Hf O O O O O O O O Hf O O O Hf O Hf O O Hf O Hf Hf Hf O O O Hf O O Hf Hf O O Hf O O Hf Hf O O O Hf Hf O O Hf Hf O Hf O O O O Hf Hf O O Hf O O O O O Sc Bi Bi O O Sc O", "tags": "1011110001110111010111011010011010000100011100000101010010010000010101112111121121112221222121112212112211222222221122221121211112112121121212211111111111", "positions_angstrom": [[2.781, 6.599, 11.359], [4.583, 10.281, 6.185], [5.528, 6.087, 11.081], [10.144, 8.564, 10.472], [9.64, 8.833, 11.991], [8.392, 3.807, 10.113], [7.96, 3.932, 8.57], [3.571, 0.845, 5.427], [2.392, 4.998, 7.689], [2.284, 3.168, 13.166], [5.853, 6.917, 9.73], [8.396, 6.178, 11.857], [2.43, 1.911, 5.944], [4.852, 0.706, 11.234], [4.403, 3.239, 10.396], [3.635, 0.58, 10.091], [4.439, 0.126, 7.788], [1.769, 3.758, 11.759], [9.932, 1.533, 7.443], [9.156, 3.434, 11.487], [7.969, 0.753, 11.128], [4.282, 6.574, 11.992], [4.771, 2.489, 8.965], [1.572, 8.308, 13.312], [5.225, 4.595, 10.564], [3.667, 1.329, 8.589], [3.106, 6.516, 9.779], [2.744, 3.464, 5.516], [8.448, 7.494, 6.742], [9.013, 7.467, 12.619], [4.599, 10.325, 12.527], [3.612, 7.319, 6.472], [1.815, 5.387, 11.808], [7.721, 10.218, 6.003], [0.664, 5.128, 5.823], [2.115, 6.365, 8.52], [6.062, 6.389, 8.21], [8.331, 2.102, 11.982], [2.249, 4.91, 6.064], [8.604, 1.15, 8.297], [9.87, 1.815, 5.839], [2.781, 3.396, 10.513], [2.136, 8.0, 11.818], [8.768, 6.407, 10.277], [9.361, 3.34, 5.502], [0.924, 1.578, 5.374], [7.606, 2.42, 8.112], [9.434, 7.773, 8.019], [8.337, 8.736, 5.701], [9.87, 7.296, 9.481], [4.711, 6.505, 7.35], [4.869, 2.294, 11.627], [7.852, 10.403, 7.616], [6.426, 0.479, 10.737], [9.651, 4.77, 6.245], [9.295, 4.494, 7.818], [0.667, 6.387, 9.224], [6.132, 10.405, 5.658], [3.072, 6.178, 5.416], [8.938, 4.752, 12.431], [4.128, 8.732, 5.886], [7.008, 7.414, 7.435], [8.808, 6.131, 5.911], [6.715, 4.896, 8.2], [2.352, 7.602, 7.481], [8.513, 9.994, 12.008], [8.712, 0.802, 5.26], [2.75, 8.89, 14.33], [2.51, 1.845, 7.571], [8.927, 0.822, 9.826], [6.803, 6.167, 12.049], [0.262, 3.223, 11.386], [8.501, 1.615, 22.667], [8.384, 3.443, 18.702], [3.021, 6.898, 18.609], [4.373, 3.464, 16.897], [1.808, 6.602, 16.824], [8.47, 3.365, 20.712], [3.81, 5.278, 14.725], [3.743, 1.535, 15.324], [0.816, 8.601, 22.74], [6.384, 1.606, 15.278], [1.909, 1.999, 18.133], [0.454, 10.461, 17.853], [4.625, 5.103, 21.197], [8.504, 8.607, 22.676], [8.468, 10.354, 20.72], [4.44, 5.21, 18.987], [5.745, 3.356, 20.9], [3.255, 1.607, 22.679], [8.473, 6.865, 20.711], [9.575, 6.421, 16.91], [0.5, 6.859, 20.911], [3.21, 3.47, 18.619], [7.01, 2.57, 17.52], [9.025, 1.883, 14.714], [3.256, 8.598, 22.667], [7.214, 6.856, 22.293], [1.546, 3.827, 16.029], [9.881, 5.111, 21.198], [3.839, 10.307, 17.33], [1.88, 5.039, 18.74], [7.209, 3.36, 22.293], [3.221, 6.836, 20.719], [8.484, 6.754, 18.485], [2.332, 10.381, 18.686], [9.881, 8.606, 21.21], [3.215, 10.36, 20.722], [3.216, 3.347, 20.713], [3.254, 5.094, 22.673], [9.881, 1.608, 21.205], [0.814, 1.609, 22.735], [0.811, 5.109, 22.731], [7.212, 10.358, 22.301], [0.46, 5.101, 17.276], [9.516, 3.419, 16.93], [0.493, 3.358, 20.914], [1.965, 10.354, 22.31], [6.065, 8.604, 22.724], [0.494, 10.356, 20.927], [8.747, 10.328, 18.405], [3.137, 3.445, 14.96], [6.06, 5.107, 22.722], [1.897, 8.495, 18.865], [8.501, 5.115, 22.664], [2.936, 6.907, 15.282], [5.172, 1.477, 17.091], [7.208, 5.079, 18.568], [4.482, 1.814, 19.022], [1.964, 6.85, 22.304], [5.507, 8.844, 17.43], [0.305, 9.296, 13.035], [4.624, 1.608, 21.202], [6.877, 7.402, 17.502], [6.062, 1.613, 22.726], [9.341, 1.641, 19.088], [4.528, 8.384, 19.13], [4.632, 8.602, 21.2], [7.725, 3.093, 15.681], [5.74, 10.357, 20.916], [8.861, 10.31, 16.427], [1.965, 3.354, 22.301], [5.746, 6.853, 20.902], [6.638, 10.432, 17.985], [1.302, 6.932, 14.086], [4.307, 7.11, 16.864], [6.789, 4.778, 15.645], [5.766, 5.444, 17.202], [0.408, 1.577, 16.421], [7.803, 0.055, 14.682], [9.311, 8.549, 19.063], [9.742, 5.028, 19.066], [4.203, 10.313, 14.423], [5.63, 9.459, 15.459]]}, "structure_after_r2SCAN": {"cell_angstrom": [10.5, 10.5, 28.0], "elements": "Si Si Si O Si O Si O O O O Si Si Si Si O O Si O Si Si O O Si O Si O O Si O O Si O Si O Si Si O Si Si Si O O O O O O O O Si O O O O Si O O O O O O O O O O O O O O O O O O Hf Hf O O O O O O O O O Hf O O O O O O O O Hf O O O Hf O Hf O O Hf O Hf Hf Hf O O O Hf O O Hf Hf O O Hf O O Hf Hf O O O Hf Hf O O Hf Hf O Hf O O O O Hf Hf O O Hf O O O O O Sc Bi Bi O O Sc O", "tags": "1011110001110111010111011010011010000100011100000101010010010000010101112111121121112221222121112212112211222222221122221121211112112121121212211111111111", "positions_angstrom": [[2.769, 6.554, 11.378], [4.583, 10.281, 6.185], [5.516, 6.065, 11.075], [10.091, 8.596, 10.476], [9.57, 8.868, 11.993], [8.371, 3.836, 10.11], [7.96, 3.932, 8.57], [3.571, 0.845, 5.427], [2.392, 4.998, 7.689], [2.14, 3.107, 13.208], [5.839, 6.912, 9.73], [8.381, 6.191, 11.842], [2.43, 1.911, 5.944], [4.804, 0.702, 11.272], [4.389, 3.227, 10.405], [3.614, 0.589, 10.094], [4.439, 0.126, 7.788], [1.728, 3.718, 11.776], [9.932, 1.533, 7.443], [9.132, 3.449, 11.48], [7.926, 0.766, 11.136], [4.272, 6.538, 11.996], [4.771, 2.489, 8.965], [1.446, 8.251, 13.311], [5.213, 4.577, 10.544], [3.667, 1.329, 8.589], [3.089, 6.491, 9.793], [2.744, 3.464, 5.516], [8.448, 7.494, 6.742], [8.948, 7.499, 12.608], [4.502, 10.358, 12.587], [3.612, 7.319, 6.472], [1.809, 5.346, 11.844], [7.721, 10.218, 6.003], [0.664, 5.128, 5.823], [2.115, 6.365, 8.52], [6.062, 6.389, 8.21], [8.289, 2.13, 11.943], [2.249, 4.91, 6.064], [8.604, 1.15, 8.297], [9.87, 1.815, 5.839], [2.768, 3.37, 10.548], [2.091, 7.934, 11.858], [8.753, 6.423, 10.263], [9.361, 3.34, 5.502], [0.924, 1.578, 5.374], [7.606, 2.42, 8.112], [9.434, 7.773, 8.019], [8.337, 8.736, 5.701], [9.862, 7.316, 9.489], [4.711, 6.505, 7.35], [4.853, 2.292, 11.641], [7.852, 10.403, 7.616], [6.377, 0.456, 10.786], [9.651, 4.77, 6.245], [9.295, 4.494, 7.818], [0.667, 6.416, 9.229], [6.132, 10.405, 5.658], [3.072, 6.178, 5.416], [8.965, 4.783, 12.406], [4.128, 8.732, 5.886], [7.008, 7.414, 7.435], [8.808, 6.131, 5.911], [6.715, 4.896, 8.2], [2.352, 7.602, 7.481], [8.451, 10.029, 12.055], [8.712, 0.802, 5.26], [2.576, 8.78, 14.396], [2.51, 1.845, 7.571], [8.882, 0.799, 9.828], [6.791, 6.132, 12.04], [0.231, 3.207, 11.345], [7.984, 1.537, 22.844], [7.87, 3.371, 18.878], [2.52, 6.826, 18.771], [3.854, 3.345, 17.055], [1.317, 6.53, 16.958], [7.954, 3.288, 20.89], [3.375, 5.195, 14.957], [3.253, 1.422, 15.478], [0.299, 8.523, 22.918], [5.882, 1.59, 15.403], [1.394, 1.936, 18.292], [-0.034, 10.375, 18.048], [4.108, 5.025, 21.374], [7.988, 8.529, 22.854], [7.951, 10.276, 20.898], [3.938, 5.129, 19.15], [5.228, 3.278, 21.078], [2.738, 1.53, 22.856], [7.957, 6.787, 20.889], [9.089, 6.337, 17.074], [-0.016, 6.782, 21.089], [2.732, 3.383, 18.796], [6.486, 2.498, 17.701], [8.431, 2.008, 14.651], [2.74, 8.52, 22.844], [6.698, 6.778, 22.471], [1.03, 3.772, 16.099], [9.364, 5.033, 21.376], [3.363, 10.222, 17.553], [1.386, 4.949, 18.874], [6.692, 3.283, 22.47], [2.705, 6.759, 20.896], [7.998, 6.675, 18.653], [1.861, 10.307, 18.881], [9.364, 8.528, 21.387], [2.698, 10.282, 20.9], [2.699, 3.27, 20.891], [2.738, 5.016, 22.85], [9.365, 1.531, 21.383], [0.297, 1.531, 22.913], [0.295, 5.031, 22.908], [6.696, 10.28, 22.478], [-0.028, 5.009, 17.413], [9.012, 3.327, 17.101], [-0.024, 3.281, 21.092], [1.449, 10.276, 22.488], [5.549, 8.526, 22.902], [-0.023, 10.278, 21.104], [8.259, 10.288, 18.603], [2.677, 3.363, 15.132], [5.543, 5.029, 22.9], [1.414, 8.425, 19.049], [7.985, 5.037, 22.841], [2.49, 6.825, 15.446], [4.688, 1.378, 17.228], [6.714, 5.012, 18.743], [3.963, 1.72, 19.193], [1.448, 6.773, 22.481], [5.024, 8.773, 17.606], [0.262, 9.323, 13.004], [4.107, 1.53, 21.38], [6.388, 7.311, 17.658], [5.545, 1.536, 22.903], [8.845, 1.577, 19.286], [4.046, 8.295, 19.308], [4.116, 8.524, 21.378], [7.237, 3.072, 15.858], [5.223, 10.28, 21.094], [8.395, 10.683, 16.606], [1.448, 3.277, 22.479], [5.23, 6.775, 21.08], [6.203, 10.317, 18.193], [1.006, 6.916, 14.077], [3.825, 7.065, 17.038], [6.289, 4.732, 15.816], [5.284, 5.406, 17.379], [-0.081, 1.461, 16.622], [7.392, 0.157, 14.769], [8.792, 8.482, 19.216], [9.246, 4.945, 19.232], [3.906, 10.326, 14.457], [5.192, 9.55, 15.699]]}, "run_times": ["melt and quench of 2 cells with the learned potential PET-MAD, 64 runs (154 atoms): 2,175 to 4,203 s each on 4 vCPUs (AMD EPYC, Intel Xeon).", "r²SCAN relaxation, 128 runs (154 atoms): 75 to 1,168 s each on 16 vCPUs (AMD EPYC, Intel Xeon).", "HSE06 single point, 4 runs (154 atoms): 345 to 671 s each on 16 vCPUs (AMD EPYC, Intel Xeon)."]}